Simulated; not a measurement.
{"formula": "NaLiYCl5", "space_group": "C2/c", "property": "refractive index and optical absorption", "method": {"name": "r²SCAN+rVV10 by independent particles, moved to HSE06's gap, without excitons, local fields, phonons or spin–orbit coupling", "program": "dft", "known_error": "In our tests on 54 crystals with direct gaps over 1.2 eV, it missed the refractive index measured below the gap by 3% on average, while Abbe numbers were about a quarter too high, and absorption near the edge was often only half the measured."}, "notes": ["The onsets rest on HSE06's gap, which is too narrow in such halides, and leave out excitons, which lower a real edge and so take back part of that error. In our tests on five, that gap lay from 1.5 eV under the measured edge of absorption to 0.3 above it.", "The remaining notes are on the crystal's structure and ground state.", "The gap of a halide in r²SCAN+rVV10 is typically 25 to 35% too narrow, by our tests."], "structure": {"cell": {"a": 8.064, "b": 11.671, "c": 9.474, "beta": 111.78}, "sites": [["Na", "4e", 0, 0.3824, 0.25], ["Li", "4e", 0, 0.6944, 0.25], ["Y", "4a", 0, 0, 0], ["Cl", "4e", 0, 0.1036, 0.25], ["Cl", "8f", 0.1521, 0.1867, 0.6431], ["Cl", "8f", 0.1725, 0.4284, 0.9466]], "relaxed_in": "r²SCAN+rVV10", "starting_structure": "a calculated one from the Alexandria database"}, "values": {"refractive_index_at_long_wavelengths": 1.66, "electronic_permittivity": 2.76, "refractive_index_at_589_nm": 1.69, "refractive_index_at_589_nm_by_polarisation": {"along c": 1.67, "along b": 1.69, "perpendicular to the bc plane": 1.7}, "birefringence_at_long_wavelengths": 0.02, "birefringence_at_589_nm": 0.022, "abbe_number": 42, "onset_of_direct_absorption_at_1_per_μm_eV": 6.4, "onset_above_band_gap_eV": 0.07, "onset_of_direct_absorption_at_10_per_μm_eV": 6.62, "direct_absorption_at_589_nm_per_μm": 0, "efficiency_of_an_ideal_solar_cell_0.5_μm_thick_by_direct_absorption_percent": 0.0}, "ground_state": {"method": "r²SCAN+rVV10", "program": "dft", "energy_above_hull_meV_per_atom": 41, "magnetic_order": "none"}, "notes_on_the_results": {"notes": ["Every transition is moved up by 0.93 eV, which makes the least direct gap 6.33 eV, as in HSE06. That is also its band gap.", "The transition across r²SCAN+rVV10's least direct gap, at Γ, is weak: its Kane energy 2|p|²/m is 0.29 eV, as a mean over polarisations. That is summed over the 2 transitions within about 0.03 eV of the lowest. The first transition at that point whose mean Kane energy is 1 eV or more lies 0.28 eV higher.", "Some polarisation reaches 1 per μm at 6.34 eV, and at 6.46 eV all of them do, a spread of 0.12 eV. The first polarisation lies at 26° from a and the last along b, 90° apart.", "Up to 13 eV, the mean ε₂, smoothed by 0.1 eV, has peaks of 3.2 at 7.0 eV, 3.8 at 10.4 eV and 3.0 at 11.8 eV."]}, "run_times": {"this_property": ["HSE06 single point with band energies (16 atoms, 18 k-points, bands at 5 k-points): 15 s on 16 vCPUs (AMD EPYC).", "r²SCAN+rVV10 single point with independent-particle optics (16 atoms, 45 k-points, 143 bands, k·p interpolation between the k-points): 96 s on 4 vCPUs (Intel Xeon).", "r²SCAN+rVV10 single point with independent-particle optics (16 atoms, 45 k-points, 1 k-point for the optics, 53 empty bands): 54 s on 4 vCPUs (Intel Xeon).", "Together these used 14 vCPU-minutes."]}}